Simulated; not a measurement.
{"formula": "Fe3Al2Si3O12", "space_group": "Ia-3d", "property": "relaxed structure and ground state", "method": {"name": "vdW-DF3-opt2", "program": "VASP 6.6.1", "in_general": "The crystal is relaxed with density functional theory in VASP, a plane-wave PAW code, using vdW-DF3-opt2, a nonlocal van der Waals functional, with spin. DFT starts from a learned potential's guess (PET-MAD or PET-OMat) where that lies near the starting structure, and from the starting structure too where the guess goes far. A few collinear magnetic orders are tried wherever a moment survives, and the relaxation keeps the starting symmetry unless such an order lowers it. All this is at 0 K, for perfectly ordered crystals, without zero-point energy, spin–orbit coupling or a Hubbard U. VASP gives the energies, forces and stresses, and our own optimiser moves the atoms and the cell, with the stress corrected for the finite cutoff.", "caveats": ["This functional's exchange is a GGA's, which makes a magnetic insulator's gap far too narrow, or closes it. In our test rev-vdW-DF2 gave NiCl₂ 1.0 eV, where HSE06 gave 4.2.", "The ground state's runs didn't search the filling of the open d or f shell, so a state of lower energy, perhaps with a gap, may have been missed."]}, "notes": ["This functional's exchange is a GGA's, which makes a magnetic insulator's gap far too narrow, or closes it. In our test rev-vdW-DF2 gave NiCl₂ 1.0 eV, where HSE06 gave 4.2."], "values": {"volume_Å3_per_atom": 9.6, "density_g_per_cm3": 4.31, "formation_energy_eV_per_atom": -2.397, "band_gap_eV": 0.0, "magnetic_order": "antiferromagnetic", "net_spin_moment_μB_per_formula_unit": 0.0, "largest_atomic_spin_moment_μB": 3.45}, "structure": {"cell": {"a": 11.536}, "sites": [["Fe", "24c", 0.125, 0, 0.25], ["Al", "16a", 0, 0, 0], ["Si", "24d", 0.375, 0, 0.25], ["O", "96h", 0.0339, 0.0508, 0.6525]], "relaxed_in": "vdW-DF3-opt2", "starting_structure": "a measured one from the Crystallography Open Database", "before_relaxation": {"space_group": "Ia-3d", "cell": {"a": 11.525}, "sites": [["Fe", "24c", 0.125, 0, 0.25], ["Al", "16a", 0, 0, 0], ["Si", "24d", 0.375, 0, 0.25], ["O", "96h", 0.034, 0.049, 0.6528]]}}, "measured": ["Measured at 293 K: a = 11.525 Å (Physics and Chemistry of Minerals 19, 121, 1992; COD 9006109). That crystal was made under high pressure. The relaxed volume is 0.3% larger. In the measured cell, the relaxed fractional coordinates put every atom within 0.03 Å of its measured place."], "notes_on_the_results": {"notes": ["Relaxed Fe₃Al₂Si₃O₁₂: space group Ia-3d, 80 atoms in the primitive cell, 9.60 Å³ per atom, 4.31 g/cm³", "Neighbours: Fe has 8 O (4 at 2.23 and 4 at 2.35 Å). Al has 6 O at 1.90 Å [AlO₆ octahedron]. Si has 4 O at 1.65 Å [SiO₄ tetrahedron, angles 101 to 114°]. O has 1 Si at 1.65 Å, 1 Al at 1.90 Å (Si–O–Al 131°) and 2 Fe at 2.23 and 2.35 Å. The shortest Fe–Si distance is 2.88 Å, Fe–Al 3.22 Å, Al–Si 3.22 Å, Fe–Fe 3.53 Å and Si–Si 3.53 Å.", "Formation energy: −2.397 eV per atom, from ferromagnetic bcc Fe (space group Im-3m), fcc Al (space group Fm-3m), Si (space group Fd-3m) and O₂ molecules.", "Magnetism: undecided, since the lowest states are too close to rank with confidence. One has a net moment of 12.0 μB per formula unit, and the results here are for another, which is antiferromagnetic, with no net moment. Spins are parallel out to 3.53 Å, and opposed in all of the Fe–Fe pairs at 5.40 Å and in all at 5.77 Å. The moments within atomic spheres, whose radii are about 0.4 of each atom's shortest bond and so grow with it, are Fe ±3.45, O ±0.06 μB. A doubled cell would be over our limit of 80 atoms, so spins that are one cell apart were parallel in every start.", "This is the lowest state found from five collinear starts. On the structure relaxed from parallel spins, rougher runs with fewer k-points give the states these energies in meV per Fe, by the share of Fe–Fe pairs that are opposed: this order (none at 3.53 Å and all at 5.40 Å), −3.9; parallel, 0; half at 3.53 Å and half at 5.40 Å, +9.8; 2/3 at 3.53 Å and 2/3 at 5.40 Å, +12.0. With the full k-points, and relaxed only where that promised a gain, this state lies 3.9 meV per Fe below parallel spins. This order promised next to none, so its structure is the one to which the parallel start relaxed. The list leaves out the state without moments, which lies at +2339.", "Band gap (vdW-DF3-opt2): none, so it is a metal. Its Fermi level lies about 0.6 eV above a gap of about 1.1 eV, with 12 electrons between them for every 80 atoms, and about 0.3 eV below a gap of about 0.6 eV, with 12 holes between them for every 80 atoms. The density of states at the Fermi level, averaged over about 0.1 eV, is 0.92 per eV per atom."]}, "run_times": {"this_calculation": ["The learned potential PET-OMat, first guess at the structure, which DFT may not use (80 atoms): 12 s on 4 vCPUs (Intel Xeon).", "VASP, vdW-DF3-opt2 single point, 8 runs (80 atoms): from 4.3 min (3×3×3 k-mesh, light settings) to 30 min (3×3×3 k-mesh, spin-polarised, light settings) on 32 vCPUs, summing to 2.4 h.", "The learned potential PET-OMat, finite-difference Hessian to precondition DFT's relaxation (80 atoms): 14 s on 4 vCPUs (AMD EPYC).", "VASP, vdW-DF3-opt2 relaxation (80 atoms, 3×3×3 k-mesh, spin-polarised, 3 steps): 39 min on 32 vCPUs (Intel Xeon).", "VASP, vdW-DF3-opt2 single point with band energies (80 atoms, 4×4×4 k-mesh, bands at 19 k-points, spin-polarised): 72 min on 32 vCPUs (Intel Xeon).", "Together these used 136 vCPU-hours."]}}